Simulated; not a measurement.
{"formula": "Sc2CoAu", "space_group": "P4/mmm", "property": "magnetic ground state among collinear orders", "method": {"name": "r²SCAN", "program": "dft", "known_error": "On metals of V to Ni other than oxides and halides in our tests, it told rightly whether a magnet has a net moment or is an antiferromagnet in 82 of 96, made strong magnets' net moments 14% too large on average, and gave moments to 13 of 22 that have no magnetic order. Its competing phases and elements may have used any of our builds. Put on one zero, their energies agreed within 0.13 meV per atom in nine of ten, but about one magnetic run in fifty ended in another state."}, "notes": ["The moments are spins alone, and a site's is that within a sphere whose radius is about 0.4 of its atom's shortest bond.", "The values with spin–orbit coupling rest on a further run, with no atom moved and the spins started along c. All the others leave it out.", "The polarisation is averaged over about 0.1 eV.", "Moments that are too large can reverse the polarisation's sign, as they do in iron.", "r²SCAN puts the magnetic metals Cr, Fe and Co too low in energy beside many of their compounds, so one that has been made can seem unstable, most of all where that element is among its competing phases.", "In our tests r²SCAN made most magnetic metals' net moments too large, a few by over half. A weak moment can be several times too large, and even a large one may not be real."], "caution": "Some of these results are doubtful; see the notes after them.", "structure": {"cell": {"a": 4.594, "c": 3.378}, "sites": [["Sc", "2e", 0, 0.5, 0.5], ["Co", "1a", 0, 0, 0], ["Au", "1c", 0.5, 0.5, 0]], "relaxed_in": "r²SCAN", "starting_structure": "a calculated one from the Alexandria database"}, "values": {"magnetic_order": "ferromagnetic", "kind_of_order_is_decided_in_this_method": true, "net_moment_μB_per_formula_unit": 1.16, "magnetisation_T": 0.19, "site_moments_μB": {"Sc": -0.12, "Co": 1.68, "Au": 0.03}, "spin_polarisation_at_fermi_level_percent": 39, "with_spin_orbit": {"sizes_of_spin_moments_μB": {"Co": 1.68}, "net_spin_moment_μB_per_formula_unit": 1.19}, "without_it_on_the_same_k_points": {"sizes_of_spin_moments_μB": {"Co": 1.67}, "net_spin_moment_μB_per_formula_unit": 1.16}, "list_of_orders": [{"order": "parallel spins", "energy_meV_per_magnetic_atom": 0}, {"order": "spins opposed in none of the Co–Co pairs at 3.38 Å and all at 4.59 Å", "energy_meV_per_magnetic_atom": 18.3}, {"order": "spins opposed in none of the Co–Co pairs at 3.38 Å and 1/4 at 4.59 Å", "energy_meV_per_magnetic_atom": 34}, {"order": "spins opposed in half of the Co–Co pairs at 3.38 Å and all at 4.59 Å", "energy_meV_per_magnetic_atom": 57}, {"order": "spins opposed in all of the Co–Co pairs at 3.38 Å and all at 4.59 Å", "energy_meV_per_magnetic_atom": 70}]}, "ground_state": {"method": "r²SCAN", "program": "dft", "energy_above_hull_meV_per_atom": 40}, "notes_on_the_results": {"notes": ["By their coarse meshes of k-points, the list's energies can be several meV off.", "The crystal lies 40 meV per atom above another structure of this formula, one from Alexandria in space group P4/mmm too but with its atoms arranged differently.", "This is the lowest state found from 11 collinear starts. The list's distances and energies, per Co, are from rougher runs with fewer k-points, on the structure relaxed from parallel spins. With the full k-points, and relaxed only where that promised a gain, the best other state lies 22 meV per Co higher. The list leaves out further states, from +63 up."]}}